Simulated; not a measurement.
{"formula": "MgSb2O6", "space_group": "P4_2/mnm", "property": "core-level shift in X-ray photoemission", "of": {"line": "O 1s", "reference": "IrO₂, in space group 136"}, "method": {"name": "r²SCAN without spin–orbit coupling, with a core electron taken out of one atom in a supercell of 72 atoms, and the valence electrons relaxed (ΔSCF). Our own script subtracts the reference crystal's result", "program": "VASP 6.6.1, with our DFT code and pydefect 0.10.1 for a charged supercell's images", "known_error": "In our tests on 16 lines of oxides with a gap, 11 shifts were 0.4 to 1.5 eV above the measured ones, by 1.1 on average, and the others, which were Ti's and those of the narrow-gap Bi₂O₂Se, were up to 0.8 below them."}, "notes": ["The hole leaves the supercell charged. The screening part includes a correction of +0.58 eV for its periodic images, with the electrons' permittivity of 3.7 to 4.0 that our DFT code gives in r²SCAN.", "Counted from the valence band's top, as the known error's measurements of such crystals are too, a shift tells as much of that top as of the atom's charge. Counted from the Fermi level, as most spectra are, the line would lie higher by up to that top's real distance from the conduction band. The top is r²SCAN's, whose error differs between kinds of state, so a small shift between two crystals with unlike tops may be the functional's.", "The sites of O are numbered as the structure lists them, and a value without a site is the mean over its atoms.", "A positive shift is a higher binding energy than the reference's. The initial-state part is from the level's depth in the ground state, and the screening part is positive where the hole is screened less well than in the reference. Satellites, vibrations and surfaces are left out.", "The level's depth is from the crystal's own cell, and the screening part from two runs of the supercell with the same settings, with the hole and without. There the hole's atom is a species of its own, and the others may have softer PAW files.", "The reference was calculated at its measured structure.", "The remaining notes are on the crystal's structure and ground state.", "The gap in r²SCAN is typically 20 to 30% too narrow, by our tests."], "structure": {"cell": {"a": 4.668, "c": 9.264}, "sites": [["Mg", "2a", 0, 0, 0], ["Sb", "4e", 0, 0, 0.3323], ["O", "4f", 0.3101, 0.3101, 0], ["O", "8j", 0.3016, 0.3016, 0.328]], "relaxed_in": "r²SCAN", "starting_structure": "a measured one from the Crystallography Open Database"}, "values": {"binding_energy_from_the_valence_band_top_eV": 528.84, "binding_energy_shift_eV": -1.16, "initial_state_part_eV": -3.02, "screening_part_eV": 1.86, "binding_energy_from_the_valence_band_top_by_site_eV": {"O1": 528.84, "O2": 528.84}, "binding_energy_shift_by_site_eV": {"O1": -1.16, "O2": -1.16}, "initial_state_part_by_site_eV": {"O1": -2.99, "O2": -3.03}, "screening_part_by_site_eV": {"O1": 1.83, "O2": 1.88}, "counted_from": "the valence band's top", "reference_counted_from": "the Fermi level"}, "ground_state": {"method": "r²SCAN", "program": "our DFT code", "energy_above_hull_meV_per_atom": 0, "magnetic_order": "none"}, "run_times": {"this_property": ["Our DFT code, r²SCAN DFPT permittivity and Born charges with their ground state (18 atoms, 100 k-points, further k-points of its own for the field's response): 20 s on 16 vCPUs (AMD EPYC).", "pydefect, image-charge correction: 1 s on 4 vCPUs (Intel Xeon).", "Its runs, timed or not, include those on its reference."]}}